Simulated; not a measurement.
{"formula": "UGe2", "space_group": "Cmmm", "property": "electric field gradients and quadrupole couplings", "method": {"name": "r²SCAN", "program": "dft", "known_error": "In our tests on 74 crystals, none a known magnet or with a U, 83 quadrupole couplings lay typically 10% from the measured ones, but small ones can be far off, and in four salts with nearly degenerate d orbitals Fe's Mössbauer splittings were mostly 1.6 to 3 times too large."}, "notes": ["The gradients are for atoms at rest. Vzz is the tensor's principal value of largest size. A coupling is the size of eQVzz/h, for the isotope's tabulated quadrupole moment Q (Stone, IAEA, INDC(NDS)-0833, 2021). A site's number counts its element's sites in the structure's order.", "Spin–orbit coupling is left out, which can move the gradients at and beside U. In our tests it moved some heavy elements' by next to nothing, and Bi's in Bi₂Se₃ by over half.", "The gradients are those of the magnetic state, whose order, uneven filling of the orbitals or slight distortion can give a site a gradient or an asymmetry that the structure's symmetry forbids. Where it makes a site's atoms differ, the largest is given. An NQR line leaves out the hyperfine field of that order, which would split it.", "The remaining notes are on the crystal's structure and ground state.", "A partly filled 5f shell has several states in r²SCAN, and a calculation can end in one that is up to 0.1 eV per atom above the lowest, with another gap and another ranking of the magnetic orders. In our tests, r²SCAN's volumes for metals with moments on uranium ran from 4% too small to 7% too large.", "DFT can miss strong correlation in the 5f bands of uranium, so the real states at the Fermi level may be quite different.", "r²SCAN can give a metal moments that are too large, or that the real one lacks, and can choose the wrong order."], "caution": "Some of these results are doubtful; see the notes after them.", "structure": {"cell": {"a": 4.048, "b": 15.121, "c": 4.162}, "sites": [["U", "4i", 0, 0.3574, 0], ["Ge", "2a", 0, 0, 0], ["Ge", "2c", 0.5, 0, 0.5], ["Ge", "4j", 0, 0.1949, 0.5]], "relaxed_in": "r²SCAN", "starting_structure": "a calculated one from the Materials Project"}, "values": {"sites": {"U": {"Vzz_1e21_V_per_m2": null}, "Ge1": {"Vzz_1e21_V_per_m2": 16.9, "asymmetry": 0.99, "isotope": "73Ge", "quadrupole_coupling_size_MHz": 79.9, "highest_NQR_line_MHz": 12.2}, "Ge2": {"Vzz_1e21_V_per_m2": 15.5, "asymmetry": 0.89, "Vzz_axis": "along a", "isotope": "73Ge", "quadrupole_coupling_size_MHz": 73.3, "highest_NQR_line_MHz": 11.4}, "Ge3": {"Vzz_1e21_V_per_m2": -12.4, "asymmetry": 0.72, "Vzz_axis": "along c", "isotope": "73Ge", "quadrupole_coupling_size_MHz": 58.9, "highest_NQR_line_MHz": 9.39}}}, "ground_state": {"method": "r²SCAN", "program": "dft", "energy_above_hull_meV_per_atom": 0, "magnetic_order": "antiferromagnetic"}, "notes_on_the_results": {"notes": ["In 10²¹ V/m², Vzz comes out as +7.38 (asymmetry 0.84) at U. That isn't given as a value, since the f shell may be partly filled, and this calculation can't be relied on for which of its orbitals are filled.", "By Löwdin's projections, Ge1's p orbital along the axis of Vzz holds 0.71 electrons, and the two across it 0.93 each on average; Ge2's p orbital along the axis of Vzz holds 0.71 electrons, and the two across it 0.91 each on average; Ge3's p orbital along the axis of Vzz holds 1.01 electrons, and the two across it 0.81 each on average. These counts move charge from anions to cations, so they compare only between sites with like neighbours, and to about 0.03 electron. In our tests such counts followed large changes of a gradient, but not always those of about 10%.", "Where the asymmetry is near 1, Vzz's sign and axis say little.", "The remaining notes are on the crystal's structure and ground state.", "The ground state's moments on uranium are the spins alone, without the orbital moments that spin–orbit coupling brings. The real moments on uranium, and their order, may be quite different, and in many such metals they vanish.", "In its magnetic order, a distortion shifts atoms by up to 0.02 Å, which is averaged out in the structure that is given."]}, "run_times": {"this_property": ["r²SCAN single point with electric field gradients, 2 runs (12 atoms, spin-polarised): 2.3 min (360 k-points) and 4.4 min (768 k-points) on 16 vCPUs (AMD EPYC).", "r²SCAN single point (12 atoms, 360 k-points, spin-polarised): 2.0 min on 16 vCPUs (AMD EPYC).", "Together these used 2.3 vCPU-hours."]}}